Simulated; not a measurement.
{"formula": "Sr2PtTiO6", "space_group": "I4/m", "property": "infrared spectrum", "method": {"name": "r²SCAN, from the harmonic vibrations at Γ and the Born charges", "program": "dft", "known_error": "In our tests of r²SCAN on 200 measured infrared and Raman lines of 41 crystals, half of the frequencies were within 1.6% and nine in ten within 7%, soft ones worst, but no intensity was compared with a measurement."}, "notes": ["By symmetry, the optical modes are 3Ag + 3Bg + 3Eg, seen in Raman spectra alone; 4Au + 5Eu, seen in infrared spectra alone; and Bu, seen in neither.", "Only a few kinds of bond are examined in naming a mode's motion, so it may also stretch others.", "The lines are at their harmonic, transverse frequencies, and a negative one is imaginary. Stability away from Γ wasn't calculated. Intensities are areas, averaged over directions and for a mole of the formula as it's written. A relative one has the largest as 100, and is null where symmetry forbids the line. Brackets give the direction of the field that is absorbed. Only the main shares of the kinetic energy are given.", "The values leave out spin–orbit coupling.", "The remaining notes are on the crystal's structure and ground state.", "In our tests on compounds of Rh, Ir, Pd, Pt or Au with oxygen or a halogen, the gap in r²SCAN was typically 30 to 50% narrower than HSE06's, which may itself be too wide.", "With spin–orbit coupling a gap in r²SCAN is usually too narrow, so it needn't be nearer the real one than the gap without."], "caution": "Some of these results are doubtful; see the notes after them.", "values": {"infrared_active_lines": 9, "strongest_line_cm-1": 569, "its_intensity_km_per_mol": 4715, "total_intensity_km_per_mol": 16845, "highest_polar_longitudinal_frequency_cm-1": 767, "lines": [{"frequency_cm-1": -28, "symmetry": "Eg", "relative_intensity": null, "raman_active": true, "kinetic_energy": "O 96%"}, {"frequency_cm-1": 135, "symmetry": "Eu (⊥ c)", "relative_intensity": 15, "raman_active": false, "kinetic_energy": "Sr 65%, Pt 24%"}, {"frequency_cm-1": 143, "symmetry": "Eg", "relative_intensity": null, "raman_active": true, "kinetic_energy": "Sr 96%"}, {"frequency_cm-1": 150, "symmetry": "Bg", "relative_intensity": null, "raman_active": true, "kinetic_energy": "Sr 100%"}, {"frequency_cm-1": 153, "symmetry": "Au (∥ c)", "relative_intensity": 7, "raman_active": false, "kinetic_energy": "Sr 64%, Pt 27%"}, {"frequency_cm-1": 173, "symmetry": "Ag", "relative_intensity": null, "raman_active": true, "kinetic_energy": "O 100%"}, {"frequency_cm-1": 271, "symmetry": "Eu (⊥ c)", "relative_intensity": 35, "raman_active": false, "kinetic_energy": "O 84%"}, {"frequency_cm-1": 286, "symmetry": "Au (∥ c)", "relative_intensity": 43, "raman_active": false, "kinetic_energy": "Ti 89%", "motion": "stretches Ti–O"}, {"frequency_cm-1": 301, "symmetry": "Eu (⊥ c)", "relative_intensity": 72, "raman_active": false, "kinetic_energy": "Ti 65%, O 30%"}, {"frequency_cm-1": 312, "symmetry": "Bu", "relative_intensity": null, "raman_active": false, "kinetic_energy": "O 100%"}, {"frequency_cm-1": 323, "symmetry": "Eu (⊥ c)", "relative_intensity": 14, "raman_active": false, "kinetic_energy": "O 63%, Pt 26%"}, {"frequency_cm-1": 330, "symmetry": "Au (∥ c)", "relative_intensity": 22, "raman_active": false, "kinetic_energy": "O 76%, Pt 24%"}, {"frequency_cm-1": 370, "symmetry": "Bg", "relative_intensity": null, "raman_active": true, "kinetic_energy": "O 100%"}, {"frequency_cm-1": 379, "symmetry": "Eg", "relative_intensity": null, "raman_active": true, "kinetic_energy": "O 100%"}, {"frequency_cm-1": 566, "symmetry": "Au (∥ c)", "relative_intensity": 49, "raman_active": false, "kinetic_energy": "O 93%", "motion": "stretches Pt–O"}, {"frequency_cm-1": 569, "symmetry": "Eu (⊥ c)", "relative_intensity": 100, "raman_active": false, "kinetic_energy": "O 94%", "motion": "stretches Pt–O"}, {"frequency_cm-1": 700, "symmetry": "Ag", "relative_intensity": null, "raman_active": true, "kinetic_energy": "O 100%", "motion": "stretches Pt–O and Ti–O"}, {"frequency_cm-1": 705, "symmetry": "Bg", "relative_intensity": null, "raman_active": true, "kinetic_energy": "O 100%", "motion": "stretches Pt–O and Ti–O"}, {"frequency_cm-1": 806, "symmetry": "Ag", "relative_intensity": null, "raman_active": true, "kinetic_energy": "O 100%", "motion": "stretches Pt–O and Ti–O"}]}, "structure": {"cell": {"a": 5.528, "c": 7.913}, "sites": [["Sr", "4d", 0, 0.5, 0.25], ["Pt", "2a", 0, 0, 0], ["Ti", "2b", 0, 0, 0.5], ["O", "4e", 0, 0, 0.2531], ["O", "8h", 0.2193, 0.2879, 0]], "relaxed_in": "r²SCAN", "starting_structure": "a calculated one, made by putting other elements into a structure from the Materials Project or the Crystallography Open Database and relaxing it with the learned potential PET-OMat"}, "ground_state": {"method": "r²SCAN", "program": "dft", "energy_above_hull_meV_per_atom": 0, "magnetic_order": "none"}, "notes_on_the_results": {"notes": ["The Born charges, as means over directions and each element's atoms, are 2.57 for Sr, 3.62 for Pt, 8.07 for Ti and −2.81 for O. A line's dipole needn't follow from the mean Born charges, since their principal values run from −5.40 to −1.49 for O.", "The lowest vibration at Γ, at 28i cm⁻¹, is too near zero to tell whether the crystal would distort."]}, "run_times": {"this_property": ["r²SCAN DFPT Γ-point phonons, permittivity and Born charges with their ground state (10 atoms, 6×6×6 k-mesh, further k-points of its own for the field's response): 21 s on 16 vCPUs (AMD EPYC)."]}}